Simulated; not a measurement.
{"formula": "LiScIrSb", "space_group": "F-43m", "property": "spin–orbit splittings at the band edges", "method": {"name": "r²SCAN with spin–orbit coupling", "program": "dft", "known_error": "In our tests on 11 semiconductors with no atom heavier than tellurium, r²SCAN's split-off energies were typically 5% under the measured ones (in Carrier and Wei, arXiv:cond-mat/0403409), while its gaps are usually too narrow, and its spin splittings have had only one test against measurement (Sakano et al., arXiv:1205.3005)."}, "notes": ["The bands, and so the gap, were made self-consistent with spin–orbit coupling, with no atom moved.", "Coordinates of k are in the reciprocal axes of the conventional cell."], "caution": "The crystal's structure or ground state is in some doubt; see the notes after the results.", "values": {"r²SCAN_gap_without_the_coupling_eV": 1.11, "r²SCAN_gap_with_the_coupling_eV": 1.11, "valence_top_at": "near k = (0.24, 0.24, 0)", "conduction_bottom_at": "Γ", "valence_spin_splitting_meV": 29, "conduction_spin_splitting_meV": 0, "conduction_spin_splitting_coefficient_α_eV_Å": "under 0.05"}, "structure": {"cell": {"a": 6.415}, "sites": [["Li", "4a", 0, 0, 0], ["Sc", "4c", 0.25, 0.25, 0.25], ["Ir", "4b", 0.5, 0.5, 0.5], ["Sb", "4d", 0.75, 0.75, 0.75]], "relaxed_in": "r²SCAN", "starting_structure": "a calculated one from the Open Quantum Materials Database"}, "ground_state": {"method": "r²SCAN", "program": "dft", "energy_above_hull_meV_per_atom": 37, "magnetic_order": "none"}, "notes_on_the_results": {"notes": ["Without the coupling, neither edge is a threefold level that lies clear of the other bands, so no split-off energy is given.", "Spins at the valence edge: the band's two branches lie 29 meV apart. The edge is a valley away from the k-points at which time reversal makes them meet, so it has no linear coefficient.", "Spins at the conduction edge: the band's two branches lie within 1 meV of each other. Near Γ they have no splitting that is linear in k, or one with a coefficient under 0.05 eV Å.", "The remaining notes are on the crystal's structure and ground state.", "Without spin–orbit coupling, a narrow gap in r²SCAN of a compound of Sb, Te, Hg or Tl can be too wide as well as too narrow."]}, "run_times": {"this_property": ["r²SCAN+SOC single point with band energies (4 atoms, 5×5×5 k-mesh, with a search for the band edges over many further k-points): 7 s on 4 vCPUs (Intel Xeon)."]}}